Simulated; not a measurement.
{"formula": "DyNi10Si2", "space_group": "P4/nmm", "property": "relaxed structure and formation energy", "method": {"name": "r²SCAN", "program": "our DFT code", "known_error": "On magnetic metals in our tests, it missed measured formation enthalpies by 0.08 eV per atom and volumes by 2% on average. Its competing phases and elements may have used any of our builds. Put on one zero, their energies agreed within 0.13 meV per atom in nine of ten, but about one magnetic run in fifty ended in another state."}, "notes": ["A learned potential took the relaxation's first steps, and DFT finished it. No distortion of lower symmetry was looked for, except any that an order of spins or orbitals brings, so the crystal may be unstable against one.", "The hull is built from a list of measured and predicted phases of these elements, in the same method. Most of those were relaxed by a learned potential and then loosely by DFT, which in a few left the potential's cell as it was.", "The states at the Fermi level are averaged over about 0.1 eV.", "A label such as Ni1 counts that element's sites, in the structure's order.", "The formation energy is relative to hcp Dy (taken without spin, though weak 5d moments would lower that metal by about 20 meV per atom in r²SCAN with 4f frozen), ferromagnetic fcc Ni and diamond Si.", "Our list of phases has no other structure of this formula, so none was compared.", "Dy is calculated as trivalent, with its 4f electrons held in the core, so their moment and levels are left out. Its PAW file is pslibrary's, regenerated with an added f projector that was set by agreement with VASP.", "Holding 4f in the core leaves false steps in formation energy from one lanthanide to the next. The energy above the hull mostly cancels these steps. A frozen 4f shell overstates the lanthanides' contraction."], "caution": "Some of these results are doubtful; see the notes after them.", "structure": {"origin_choice": 2, "cell": {"a": 8.097, "c": 4.626}, "sites": [["Dy", "2c", 0.25, 0.25, 0.2188], ["Ni", "4d", 0, 0, 0], ["Ni", "8i", 0.25, 0.0249, 0.7279], ["Ni", "8i", 0.25, 0.6037, 0.2376], ["Si", "4e", 0, 0, 0.5]], "relaxed_in": "r²SCAN", "before_relaxation": {"source": "a measured one from the Crystallography Open Database", "space_group": "P4/nmm", "origin_choice": 2, "cell": {"a": 8.183, "c": 4.66}, "sites": [["Dy", "2c", 0.25, 0.25, 0.2306], ["Ni", "4d", 0, 0, 0], ["Ni", "8i", 0.25, 0.0257, 0.7276], ["Ni", "8i", 0.25, 0.6036, 0.2386], ["Si", "4e", 0, 0, 0.5]]}}, "values": {"formation_energy_eV_per_atom": -0.42, "energy_above_hull_meV_per_atom": 13, "band_gap_eV": 0.0, "states_at_fermi_level_per_eV_per_atom": 0.73, "unenhanced_sommerfeld_coefficient_mJ_per_K2_per_mol_of_atoms": 1.73, "density_g_per_cm3": 8.82, "volume_Å3_per_atom": 11.66, "magnetic_order_without_4f_moments": "antiferromagnetic", "kind_of_order_is_decided_in_this_method": false, "net_moment_without_4f_moments_μB_per_formula_unit": 0.0, "dimensions_of_bonding": 3, "is_polar": false, "nearest_neighbours_Å": {"Ni–Si": 2.29, "Ni–Ni": 2.37, "Dy–Ni": 2.87}, "neighbours": {"Dy": "16 Ni at 2.87 to 3.04 Å and 4 Si at 3.14 Å", "Ni1": "2 Si at 2.31 Å, 8 Ni (4 at 2.39 and 4 at 2.45 Å) and 2 Dy at 3.04 Å", "Ni2": "2 Si at 2.29 Å, 8 Ni at 2.39 to 2.58 Å and 2 Dy at 2.91 and 2.98 Å", "Ni3": "11 Ni at 2.37 to 2.95 Å, 2 Si at 2.51 Å and 1 Dy at 2.87 Å", "Si": "10 Ni (4 at 2.29, 2 at 2.31 and 4 at 2.51 Å) and 2 Dy at 3.14 Å [icosahedron]"}, "lowest_mixture_of_other_formulas": [{"formula": "DyNi9Si2", "space_group": "I4_1/amd", "share_of_atoms": 0.923, "formation_energy_eV_per_atom": -0.469, "structure_is_by_analogy": true}, {"formula": "Ni", "share_of_atoms": 0.077}], "energy_above_that_mixture_meV_per_atom": 13}, "measured": ["Measured at an unlisted temperature: a = 8.183 Å and c = 4.660 Å (Kockelmann et al., The European Physical Journal B 30, 25, 2002; COD 1531717). The relaxed volume is 2.8% smaller. In the measured cell, the relaxed fractional coordinates put every atom within 0.06 Å of its measured place.", "Measured: volume 12.00 Å³/atom (diffraction)."], "notes_on_the_results": {"notes": ["The relaxed crystal is itself among the listed phases, one from the Materials Project, and the Materials Project or the COD lists a sample in its space group.", "The magnetic order is undecided, since the lowest states are too close to rank with confidence. DFT often gives a metal weak moments, outside its 4f shells, that the real one lacks, so this one's may not be real. In the real crystal, ordered 4f spins can induce such weak moments, and set their order."]}, "run_times": {"relaxation_and_ground_state": ["The learned potential PET-OMat, first guess at the structure, which DFT may not use (26 atoms): 9 s on 4 vCPUs (AMD EPYC).", "Our DFT code, r²SCAN single point, 2 runs (26 atoms): 16 s (108 k-points, light settings) and 23 s (45 k-points, spin-polarised) on 4 vCPUs (AMD EPYC).", "Our DFT code, r²SCAN single point, 47 runs: from 18 s to 2.3 min (both of those: 26 atoms, 108 k-points, spin-polarised, light settings) on 16 vCPUs, summing to 50 min.", "Our DFT code, r²SCAN relaxation, 5 runs (26 atoms): from 16 s (128 k-points, 3 steps) to 2.6 min (300 k-points, spin-polarised, 5 steps) on 16 vCPUs (AMD EPYC), summing to 6.5 min.", "Our DFT code, r²SCAN single point with band energies (26 atoms, 300 k-points, bands at 98 k-points, spin-polarised): 1.9 min on 16 vCPUs (Intel Xeon).", "Together these used 16 vCPU-hours."]}}